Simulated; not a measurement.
{"formula": "Pt2CuGe4", "space_group": "R-3m", "property": "electric field gradients and quadrupole couplings", "method": {"name": "r²SCAN", "program": "dft", "known_error": "These runs use's own PAW data, which differ from the ground state's."}, "notes": ["The gradients are for atoms at rest. Vzz is the tensor's principal value of largest size. A coupling is the size of eQVzz/h, for the isotope's tabulated quadrupole moment Q (Stone, IAEA, INDC(NDS)-0833, 2021). A site's number counts its element's sites in the structure's order.", "Spin–orbit coupling is left out, which can move the gradients at and beside Pt. In our tests it moved some heavy elements' by next to nothing, and Bi's in Bi₂Se₃ by over half.", "We haven't compared a gradient at Pt with measurement, so the known error doesn't cover it."], "caution": "Some of these results are doubtful; see the notes after them.", "values": {"sites": {"Pt": {"Vzz_1e21_V_per_m2": -2.74, "asymmetry": 0.0, "Vzz_axis": "along c (along its bonds to Cu and Ge)"}, "Cu": {"Vzz_1e21_V_per_m2": -5.41, "asymmetry": 0.0, "isotope": "63Cu", "quadrupole_coupling_size_MHz": 28.8, "highest_NQR_line_MHz": 14.4}, "Ge1": {"Vzz_1e21_V_per_m2": 3.71, "asymmetry": 0.0, "isotope": "73Ge", "quadrupole_coupling_size_MHz": 17.6, "highest_NQR_line_MHz": 2.93}, "Ge2": {"Vzz_1e21_V_per_m2": 4.99, "asymmetry": 0.0, "isotope": "73Ge", "quadrupole_coupling_size_MHz": 23.6, "highest_NQR_line_MHz": 3.94}}}, "structure": {"cell": {"a": 4.017, "c": 25.875}, "sites": [["Pt", "6c", 0, 0, 0.0981], ["Cu", "3a", 0, 0, 0], ["Ge", "6c", 0, 0, 0.1991], ["Ge", "6c", 0, 0, 0.3809]], "relaxed_in": "r²SCAN", "starting_structure": "a guess, made by putting other elements into a known structure and scaling its cell"}, "ground_state": {"method": "r²SCAN", "program": "dft", "energy_above_hull_meV_per_atom": 82, "magnetic_order": "none"}, "notes_on_the_results": {"notes": ["By Löwdin's projections in the DFT code, Pt's d orbitals hold 8.93 electrons, and dxy + dx²−y² − (dxz + dyz)/2 − dz² is +0.04, with z along the axis of Vzz. These counts move charge from anions to cations, so they compare only between sites with like neighbours, and to about 0.03 electron. A positive imbalance makes Vzz more positive, but uneven p orbitals, which aren't counted, often outweigh it.", "The gradient at Pt is what is left of large parts that cancel.", "At Cu, Ge1 and Ge2, a coarser mesh of k-points may change the gradient by up to a quarter, or by 0.04 × 10²¹ V/m² where it is small."]}, "run_times": {"this_property": ["r²SCAN single point with electric field gradients (7 atoms, 3,200 k-points): 53 s on 4 vCPUs (Intel Xeon).", "r²SCAN single point with electric field gradients on a coarser k-mesh as a check (7 atoms, 2,000 k-points): 73 s on 4 vCPUs (Intel Xeon).", "r²SCAN single point (7 atoms, 800 k-points): 20 s on 4 vCPUs (AMD EPYC).", "Together these used 9.7 vCPU-minutes."]}}